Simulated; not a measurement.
{"formula": "Cu2GeS3", "space_group": "Cc", "property": "sound speeds, the Debye temperature, and rough estimates of the thermal conductivity", "method": {"name": "Christoffel's equation for sound, starting from the crystal as relaxed in OFR2", "program": "VASP 6.6.1", "run_in": "OFR2", "by_quantity": ["Debye temperature, longitudinal speed of sound, transverse speed of sound: OFR2, from the elastic constants"], "in_general": "The elastic constants, from strained cells in the ground state's own method, give the speeds and the Debye temperature. Cahill's model gives the conductivity of a glass, and Slack's formula a rough one for the crystal, with no scattering calculated and the anharmonicity guessed from Poisson's ratio. In our test on 51 measured crystals, with r²SCAN's elastic constants, Slack's was typically off by a factor of 2.6, either way. The ground state's own program gives the stresses. Our own scripts fit the elastic constants to them, and apply the published formulas."}, "values": {"longitudinal_sound_speed_of_a_polycrystal_in_km/s": 5.31, "shear_sound_speed_of_a_polycrystal_in_km/s": 2.77, "Debye_mean_of_the_sound_speeds_in_km/s": 3.07, "highest_sound_speed_in_any_direction_in_km/s": 5.76, "lowest_sound_speed_in_any_direction_in_km/s": 2.18, "acoustic_impedance_of_a_polycrystal_in_MRayl": 24.1, "Debye_temperature_from_the_elastic_constants_in_K": 348, "least_lattice_thermal_conductivity_at_300_K_by_Cahill's_model_in_W/(m_K)": 0.79, "lattice_thermal_conductivity_at_300_K_by_Slack's_formula_in_W/(m_K)": 3.1}, "structure": {"cell": {"a": 6.394, "b": 11.159, "c": 6.423, "beta": 109.04}, "sites": [["Cu", "4a", 0, 0.0843, 0], ["Cu", "4a", 0.0063, 0.2532, 0.5003], ["Ge", "4a", 0.0215, 0.4122, 0.0196], ["S", "4a", 0.3794, 0.0827, 0.1327], ["S", "4a", 0.3819, 0.2486, 0.6282], ["S", "4a", 0.3878, 0.4149, 0.1256]], "relaxed_in": "OFR2", "starting_structure": "a calculated one from the Materials Project"}, "notes_on_the_results": {"notes": ["Sound, from the elastic constants by VASP's OFR2: in a polycrystal 5.31 km/s lengthwise and 2.77 in shear, from a bulk modulus of 81.6 GPa, a shear modulus of 34.8 GPa and a density of 4.54 g/cm³. Its acoustic impedance is 24.1 MRayl.", "The three waves' speeds in km/s are 5.61, 2.98 and 2.48 along a; 5.61, 3.22 and 2.18 along b; 5.35, 2.85 and 2.50 along c. Over all directions they range from 2.18 to 5.76.", "Debye temperature: 348 K, from a mean speed of 3.07 km/s, which is over the single crystal's directions and weights the slowest waves most.", "Cahill's model gives 0.79 W/(m K) at 300 K for the conductivity that its lattice would have as a glass, which is roughly the least that it could have.", "Slack's formula gives 3.1 W/(m K) at 300 K, for 12 atoms in the primitive cell and a Grüneisen parameter of 1.86, which is only guessed from Poisson's ratio, 0.31. No scattering of phonons was calculated."]}, "run_times": {"this_calculation": ["The learned potential PET-OMat, finite-difference Hessian to precondition DFT's relaxation, 8 runs (12 atoms): 11 to 12 s each on 4 vCPUs (AMD EPYC), summing to 91 s.", "VASP, OFR2 relaxation in a fixed cell for the elastic constants, 8 runs (12 atoms, 9×9×9 k-mesh, 3 steps): 8.5 to 64 min each on 32 vCPUs, summing to 3.7 h.", "Together these used 117 vCPU-hours."]}}